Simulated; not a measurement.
{"material": "amorphous SiO₂/largely crystalline HfO₂ with an oxide layer of 50% Sm and 50% Ti", "family": "dipole layers between amorphous silica and largely crystalline hafnia", "design": {"dopant": "Ti", "codopant": "Sm", "share": 50}, "added_cations_1e14_per_cm2": {"Sm": 3.63, "Ti": 3.63}, "method": "Learned potentials made this structure. NEP89 quenched the two films, and PET-MAD relaxed them, and then, with every mass set to 25 u, melted the middle of the stack at 5000 K, held it at 3200 K for 4.5 ps, cooled it to 1400 K in 9 ps and then to 100 K, and relaxed it. r²SCAN in our DFT code at 500 eV (PAW, Γ point, dipole correction) then relaxed it for up to 12 steps, towards 0.12 eV/Å. Atoms tagged 0 stayed where the potentials put them, and those tagged 2 moved as one body. The undoped stacks' and crystalline oxides' values were calculated beforehand in our DFT code, with the same PAW files. A threshold shift is the vacuum step of a blank, which is the same stack with a layer of HfO₂, less this stack's. The learned potential is poor for open 4f shells, so it melted Y in place of Sm, and only the DFT relaxation tells the two apart. There Sm is trivalent, with its 4f electrons held in the core, so their levels are left out of the gap.", "check_against_measurements": "This method missed its check: for six elements, differences between mean shifts were 0.32 V off, where 0.25 was allowed and predicting no change gives 0.44. That supports a large change's direction, and not its size. The other quantities are unchecked. No measured shift was compared for Sm. Measured with Ti alone, in other stacks: about +0.25 V for 1 nm of its oxide (Maeng et al., Applied Physics Letters 96, 082905, 2010).", "limits": "There is no silicon channel, gate metal or fixed charge, and the layer was put at the interface by hand. The potentials have no explicit long-range electrostatics. PET-MAD's energies favour large dipoles more than r²SCAN's do, so it probably exaggerates differences between layers. The slab's free faces can set its gap. The melt's height is fixed by an assumed volume for each oxide, which the added thickness mostly repeats.", "note": "This is one small glass. Its step scatters from glass to glass by 0.6 to 1.2 V, depending on the layer, so only the mean of many is a prediction. A state's shares are as our DFT code divides it among the atoms, and another division would give other shares.", "caution": "Some of these results are doubtful; see the notes after them.", "zero_of_the_shifts": "The blank only adds HfO₂ to HfO₂, which should shift nothing, yet its vacuum step lies 0.26 ± 0.05 V from that of the stack with no layer, for an unknown cause. So the zero of these shifts is unsure by about that much, and those from the blank were mostly more negative than the measured ones. This layer's mean shift is negative from the blank and positive from the stack with no layer, so the calculation doesn't show which way it moves a threshold.", "threshold_shift_of_all_cells_V": {"mean": -0.202, "standard_error": 0.065, "cells": 126, "mean_from_the_stack_with_no_layer": 0.062}, "r2SCAN": {"vacuum_step_hafnia_less_silica_eV": -1.049, "slab_gap_eV": 3.121, "highest_filled_state_shares": {"O": 0.95, "Si": 0.03, "Hf": 0.02, "Ti": 0.0, "Sm": 0.01}, "lowest_empty_state_shares": {"O": 0.23, "Si": 0.0, "Hf": 0.04, "Ti": 0.72, "Sm": 0.02}, "threshold_shift_V": 0.275, "largest_force_left_eV_per_angstrom": 1.072, "dopants": {"Sm": {"effective_coordination_number": 5.52, "oxygen_bond_angstrom": 2.351, "share_of_its_oxygens_on_Si": 0.3, "share_of_its_oxygens_on_Hf": 0.7}, "Ti": {"effective_coordination_number": 4.21, "oxygen_bond_angstrom": 1.87, "share_of_its_oxygens_on_Si": 0.2, "share_of_its_oxygens_on_Hf": 0.6}}, "Si_O_Si_bridges": 43, "oxygens_on_one_Si": 10, "O_O_bonds": 0}, "structure_from_the_learned_potentials": {"cell_angstrom": [10.5, 10.5, 29.0], "elements": "O O O O O O Si O O O O Si O Si O O O O O O Si Si O O O Si O O Si Si O O Si O O O Si Si O O O Si O Si O Si O O O O O Si Si Si O O Si Si O Si O Si O Si O O O Si O O O Si O O O Hf O O O Hf Hf Hf O O O Hf Hf O O O O O O O O O O O Hf O O Hf O Hf O Hf O O Hf Hf O O Hf O O Hf Hf Hf O O O O O Hf Hf Hf O O O O O O Hf O O O Hf Hf O O Hf Hf O O Ti Ti O O O O Sm Ti O Sm Ti O Sm O O O O O O Sm O O", "tags": "1000110101101101010001000110101111010011010010111001100011011011001000101211222212112122121222211111122121122121211221122221211112122112111222121111111111111111111111", "positions_angstrom": [[0.662, 6.623, 16.095], [0.661, 9.747, 8.136], [6.392, 0.08, 5.872], [7.056, 6.276, 7.761], [7.12, 9.624, 15.994], [6.826, 4.373, 9.858], [3.548, 4.322, 8.383], [2.964, 1.933, 14.72], [1.014, 5.761, 5.513], [1.536, 9.427, 10.612], [6.691, 9.659, 13.268], [2.032, 4.522, 5.812], [4.019, 8.721, 12.485], [6.642, 9.842, 9.836], [0.21, 8.219, 6.018], [8.644, 2.073, 9.394], [8.786, 9.761, 6.861], [3.43, 5.237, 9.72], [6.623, 9.384, 8.286], [3.448, 2.837, 9.03], [7.683, 5.137, 8.692], [5.626, 8.554, 12.406], [4.848, 4.446, 7.414], [6.923, 8.059, 5.936], [3.56, 4.6, 5.161], [10.267, 6.456, 9.527], [5.608, 4.369, 12.222], [0.083, 6.417, 7.925], [1.519, 10.409, 9.365], [8.781, 2.547, 7.886], [6.062, 7.144, 12.989], [1.387, 7.881, 12.485], [2.344, 1.095, 13.44], [2.213, 10.041, 13.829], [0.452, 0.403, 5.758], [3.452, 8.955, 17.074], [10.4, 6.648, 6.315], [6.131, 1.59, 6.439], [0.999, 5.835, 10.332], [8.091, 10.322, 10.513], [1.228, 3.154, 5.363], [2.302, 5.066, 10.929], [7.602, 1.926, 6.998], [0.953, 1.858, 6.324], [10.054, 7.872, 10.297], [5.069, 4.354, 5.807], [8.816, 5.794, 9.666], [6.106, 0.906, 9.916], [7.984, 4.794, 12.577], [2.431, 1.623, 6.934], [10.278, 2.245, 7.379], [1.653, 2.024, 11.358], [7.602, 1.404, 10.42], [3.51, 1.493, 8.126], [5.62, 2.829, 5.487], [5.017, 1.381, 7.592], [6.126, 10.188, 14.82], [6.986, 4.034, 11.492], [8.871, 6.285, 5.828], [2.624, 8.549, 13.307], [0.994, 1.301, 10.05], [7.275, 6.494, 6.17], [9.852, 9.457, 12.357], [0.402, 8.629, 11.441], [2.263, 4.556, 7.424], [8.531, 4.134, 7.754], [5.98, 8.769, 10.833], [10.399, 9.663, 6.691], [6.222, 5.468, 5.415], [3.064, 0.186, 8.935], [8.909, 0.743, 14.405], [7.186, 9.444, 6.751], [5.734, 6.552, 18.152], [3.945, 10.165, 23.827], [3.992, 6.49, 20.122], [9.014, 7.704, 19.648], [9.182, 2.519, 21.826], [7.442, 7.725, 23.782], [7.447, 10.168, 23.83], [5.693, 3.766, 23.41], [5.513, 2.58, 19.592], [7.444, 1.108, 22.305], [9.215, 1.512, 17.906], [7.361, 1.634, 20.009], [3.943, 2.472, 23.777], [0.48, 0.166, 17.971], [3.948, 6.352, 22.304], [9.194, 10.488, 22.016], [2.353, 1.445, 18.012], [3.942, 4.916, 23.835], [9.475, 9.24, 18.221], [2.188, 2.512, 21.824], [0.448, 4.912, 23.839], [9.19, 7.766, 21.824], [5.696, 10.489, 22.012], [0.854, 3.68, 15.421], [4.891, 9.166, 14.944], [8.33, 4.161, 18.795], [2.099, 2.593, 19.728], [7.439, 6.544, 20.21], [8.778, 6.801, 17.745], [5.697, 9.018, 23.402], [5.69, 2.516, 21.822], [3.966, 5.354, 18.215], [7.443, 4.917, 23.839], [9.306, 2.702, 19.601], [5.728, 4.022, 18.046], [0.438, 2.47, 23.78], [9.192, 3.767, 23.414], [5.8, 7.874, 19.757], [5.696, 5.237, 22.02], [3.966, 1.287, 20.171], [7.444, 6.356, 22.31], [3.234, 3.816, 16.836], [7.485, 9.075, 19.878], [2.198, 9.014, 23.402], [0.448, 6.35, 22.307], [5.438, 7.898, 16.399], [0.418, 1.21, 20.066], [2.204, 7.761, 21.818], [7.437, 2.474, 23.782], [3.952, 7.723, 23.775], [9.196, 5.24, 22.027], [2.29, 7.816, 19.779], [3.944, 1.103, 22.302], [7.378, 5.254, 17.432], [0.404, 7.056, 20.159], [3.928, 6.436, 16.329], [0.568, 3.704, 19.347], [0.453, 7.72, 23.774], [4.08, 9.024, 20.028], [2.196, 5.234, 22.017], [9.195, 9.019, 23.407], [0.61, 1.227, 16.228], [0.923, 1.762, 12.858], [0.446, 10.161, 23.833], [6.462, 5.405, 13.773], [3.87, 10.326, 18.534], [3.729, 3.808, 19.604], [2.192, 10.486, 22.013], [0.443, 1.102, 22.307], [2.194, 3.766, 23.41], [1.861, 9.63, 19.078], [5.697, 7.765, 21.818], [1.971, 2.525, 16.187], [2.277, 7.662, 16.455], [3.061, 1.357, 11.974], [9.262, 8.344, 14.898], [2.745, 5.443, 12.415], [5.674, 9.143, 18.088], [7.474, 10.491, 18.186], [9.926, 7.832, 16.495], [5.915, 1.244, 14.875], [2.848, 5.211, 14.511], [8.739, 9.65, 13.755], [5.4, 1.3, 18.012], [9.405, 2.487, 15.543], [2.311, 6.638, 18.159], [2.688, 7.533, 14.571], [0.905, 9.021, 16.68], [6.728, 6.468, 15.712], [7.448, 2.448, 11.614], [1.73, 3.552, 11.001], [5.33, 2.899, 16.029], [7.576, 3.835, 15.955], [4.89, 4.499, 14.688]]}, "structure_after_r2SCAN": {"cell_angstrom": [10.5, 10.5, 29.0], "elements": "O O O O O O Si O O O O Si O Si O O O O O O Si Si O O O Si O O Si Si O O Si O O O Si Si O O O Si O Si O Si O O O O O Si Si Si O O Si Si O Si O Si O Si O O O Si O O O Si O O O Hf O O O Hf Hf Hf O O O Hf Hf O O O O O O O O O O O Hf O O Hf O Hf O Hf O O Hf Hf O O Hf O O Hf Hf Hf O O O O O Hf Hf Hf O O O O O O Hf O O O Hf Hf O O Hf Hf O O Ti Ti O O O O Sm Ti O Sm Ti O Sm O O O O O O Sm O O", "tags": "1000110101101101010001000110101111010011010010111001100011011011001000101211222212112122121222211111122121122121211221122221211112122112111222121111111111111111111111", "positions_angstrom": [[-0.404, 6.904, 15.639], [0.661, 9.747, 8.136], [6.392, 0.08, 5.872], [7.056, 6.276, 7.761], [6.803, 9.438, 15.818], [6.743, 4.403, 9.835], [3.548, 4.322, 8.383], [2.317, 1.952, 14.691], [1.014, 5.761, 5.513], [1.546, 9.341, 10.517], [6.187, 9.66, 13.086], [2.032, 4.522, 5.812], [3.632, 8.703, 12.389], [6.361, 9.857, 9.804], [0.21, 8.219, 6.018], [8.583, 1.954, 9.374], [8.786, 9.761, 6.861], [3.419, 5.296, 9.658], [6.623, 9.384, 8.286], [3.448, 2.837, 9.03], [7.683, 5.137, 8.692], [5.224, 8.511, 12.256], [4.848, 4.446, 7.414], [6.923, 8.059, 5.936], [3.56, 4.6, 5.161], [10.195, 6.518, 9.483], [5.288, 4.156, 12.102], [0.083, 6.417, 7.925], [1.528, 10.403, 9.34], [8.781, 2.547, 7.886], [5.69, 7.062, 12.683], [0.991, 7.879, 12.398], [1.913, 1.191, 13.306], [1.765, 10.131, 13.573], [0.452, 0.403, 5.758], [2.373, 9.105, 16.706], [10.4, 6.648, 6.315], [6.131, 1.59, 6.439], [0.986, 6.058, 10.275], [7.734, 10.276, 10.724], [1.228, 3.154, 5.363], [2.24, 5.189, 10.812], [7.602, 1.926, 6.998], [0.953, 1.858, 6.324], [9.861, 7.989, 10.084], [5.069, 4.354, 5.807], [8.81, 5.741, 9.7], [6.003, 0.97, 9.833], [7.601, 4.685, 12.688], [2.431, 1.623, 6.934], [10.278, 2.245, 7.379], [1.485, 2.179, 11.197], [7.477, 1.405, 10.401], [3.51, 1.493, 8.126], [5.62, 2.829, 5.487], [5.017, 1.381, 7.592], [5.875, 10.172, 14.708], [6.722, 4.025, 11.461], [8.871, 6.285, 5.828], [2.218, 8.635, 13.16], [0.961, 1.308, 9.928], [7.275, 6.494, 6.17], [9.834, 9.782, 11.969], [0.242, 8.703, 11.241], [2.263, 4.556, 7.424], [8.531, 4.134, 7.754], [5.562, 8.81, 10.672], [10.399, 9.663, 6.691], [6.222, 5.468, 5.415], [3.064, 0.186, 8.935], [8.396, 0.819, 13.709], [7.186, 9.444, 6.751], [4.733, 6.65, 17.845], [2.906, 10.276, 23.503], [2.932, 6.596, 19.793], [8.024, 7.778, 19.276], [8.142, 2.629, 21.502], [6.402, 7.836, 23.458], [6.408, 10.278, 23.506], [4.653, 3.877, 23.086], [4.486, 2.677, 19.289], [6.405, 1.218, 21.981], [8.285, 1.54, 17.83], [6.318, 1.788, 19.728], [2.904, 2.583, 23.453], [-0.55, 0.355, 17.619], [2.908, 6.463, 21.98], [8.155, 10.599, 21.692], [1.316, 1.536, 17.672], [2.903, 5.026, 23.511], [8.572, 9.359, 18.054], [1.148, 2.623, 21.5], [-0.592, 5.023, 23.516], [8.15, 7.877, 21.5], [4.657, 10.6, 21.688], [0.132, 3.856, 14.739], [4.396, 9.559, 14.866], [7.327, 4.257, 18.379], [1.071, 2.687, 19.407], [6.418, 6.63, 19.863], [7.766, 6.98, 17.308], [4.658, 9.128, 23.078], [4.651, 2.626, 21.498], [2.975, 5.43, 17.987], [6.403, 5.028, 23.515], [8.306, 2.856, 19.316], [4.722, 4.102, 17.678], [-0.602, 2.581, 23.456], [8.152, 3.878, 23.09], [4.789, 7.989, 19.419], [4.657, 5.347, 21.696], [2.933, 1.371, 19.849], [6.405, 6.466, 21.986], [2.149, 3.948, 16.609], [6.451, 9.146, 19.559], [1.159, 9.125, 23.078], [-0.591, 6.46, 21.983], [4.22, 7.967, 16.072], [-0.538, 1.357, 19.812], [1.164, 7.872, 21.494], [6.398, 2.584, 23.458], [2.912, 7.834, 23.451], [8.156, 5.351, 21.703], [1.233, 7.945, 19.465], [2.905, 1.214, 21.978], [6.394, 5.43, 17.099], [-0.627, 7.128, 19.853], [2.865, 6.413, 16.189], [-0.425, 3.839, 19.03], [-0.586, 7.831, 23.45], [3.047, 9.119, 19.681], [1.157, 5.345, 21.693], [8.156, 9.129, 23.083], [-0.51, 1.61, 15.892], [0.59, 1.922, 12.582], [-0.594, 10.272, 23.509], [5.764, 5.354, 13.754], [2.828, 10.427, 18.201], [2.74, 3.891, 19.346], [1.153, 10.597, 21.69], [-0.596, 1.213, 21.983], [1.154, 3.876, 23.086], [0.822, 9.73, 18.717], [4.658, 7.875, 21.494], [0.96, 2.7, 15.858], [1.164, 7.786, 16.201], [2.816, 1.539, 11.97], [8.549, 8.473, 14.117], [2.659, 5.615, 12.264], [4.62, 9.234, 17.698], [6.524, 10.605, 17.875], [8.788, 8.155, 15.924], [5.943, 1.272, 14.961], [2.023, 5.322, 14.303], [8.335, 9.822, 12.921], [4.348, 1.389, 17.709], [8.513, 2.926, 14.41], [1.219, 6.788, 17.834], [2.274, 7.737, 14.492], [-0.207, 9.258, 16.219], [5.636, 6.65, 15.406], [7.367, 2.477, 11.581], [1.54, 3.702, 10.794], [4.395, 2.77, 15.741], [6.678, 4.196, 15.382], [4.109, 4.54, 14.469]]}, "notes_on_the_results": {"known_limit": "Where our DFT code holds a lanthanide's 4f shell in the core, it uses pslibrary's PAW files with an added f projector. That projector was set by agreement with VASP, so a repeat in VASP isn't wholly independent. "}, "run_times": ["melt and quench of 2 cells with the learned potential PET-MAD, 64 runs (166 atoms): 2,433 to 7,972 s each on 4 vCPUs (AMD EPYC, Intel Xeon).", "r²SCAN relaxation in our DFT code, 128 runs (166 atoms): 126 to 1,040 s each on 16 vCPUs (AMD EPYC, Intel Xeon).", "HSE06 single point in our DFT code, 4 runs (166 atoms): 474 to 921 s each on 16 vCPUs (AMD EPYC)."]}